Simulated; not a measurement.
{"formula": "Ca4PdN2", "space_group": "Cmcm", "property": "point defect", "of": {"defect": "Ca vacancy", "site": ["Ca", "8f", 0, 0.2617, 0.5999]}, "method": {"name": "r²SCAN supercell at one k-point, searched from several starting structures in PBEsol, corrected for its size, and set against HSE06's band edges", "program": "VASP 6.6.1, with our DFT code for the band edges and the permittivity, and pydefect 0.10.1 for the correction"}, "notes": ["Two or more of the vacancy's holes can bond the anions around it in many ways, and the search began from few of those. In our tests on cations' vacancies a wider one lowered some states by over 1 eV, and changed the stable charges of 25 of 38, mostly by adding a positive one low in the gap. So at the charges that hold that many holes the energy may be too high, and a stable charge or a level may be missing or wrong."], "caution": "Some of these results are doubtful; see the notes after them.", "values": {"host_band_gap_eV": 0.76, "stable_charges": [1, 0, -1], "further_charges_may_be_stable": true, "transition_levels": [{"charges": "+1/0", "above_valence_band_eV": 0.29, "below_conduction_band_eV": 0.47}, {"charges": "0/-1", "above_valence_band_eV": 0.67, "below_conduction_band_eV": 0.09}], "formation_energy_with_fermi_level_at_valence_band_top_eV": {"+2": 1.78, "+1": 1.72, "0": 2.02, "-1": 2.69, "-2": 3.9}, "formation_energy_with_fermi_level_in_mid_gap_eV": 2.02, "growth_for_these_energies": {"favours_the_defect": "most", "chemical_potentials_from_elements_at_0_K_eV": {"Ca": -0.62}, "in_equilibrium_with": ["the phases into which the crystal would decompose, in its place", "solid Ca₂N from the Materials Project", "solid Ca₃N₂ from the Materials Project"]}, "unpaired_electrons": {"+1": 1, "0": null, "-1": 1}, "capture_of_a_carrier": {"charge_before": 1, "captures": "electron", "zero_phonon_line_eV": 0.47, "relaxation_energy_eV": 0.59, "mean_phonon_energy_meV": 19, "huang_rhys_factor": 30.3, "classical_barrier_to_nonradiative_capture_eV": 0.01, "emission_peak_if_radiative_eV": null, "emission_width_at_300_K_eV": null}}, "structure": {"cell": {"a": 3.675, "b": 12.082, "c": 12.311}, "sites": [["Ca", "4a", 0, 0, 0], ["Ca", "4c", 0, 0.4398, 0.25], ["Ca", "8f", 0, 0.2617, 0.5999], ["Pd", "4c", 0, 0.1223, 0.25], ["N", "8f", 0, 0.3637, 0.0697]], "relaxed_in": "r²SCAN", "starting_structure": "a calculated one from the Alexandria database"}, "ground_state": {"method": "r²SCAN", "program": "our DFT code", "energy_above_hull_meV_per_atom": 66, "magnetic_order": "none"}, "notes_on_the_results": {"notes": ["Charges from +2 to −2 were calculated, in a supercell of 70 atoms whose images lie 11.0 Å apart. There, at one mean-value k-point, away from Γ, VASP relaxed 20 defect structures with PBEsol, and then, with r²SCAN, the best at each charge that the defect held. A relaxation stops, often at its first step in the second functional, once it is predicted to gain under 4 meV more in the first or 8 meV in the second, and that gain is counted. One that runs out of steps may have up to 50 meV left. The size correction (after Kumagai and Oba) uses a static permittivity of 20 to 34 by axis. Of three sites it is on the one that is lowest at a charge of 0, by 1.30 and 2.71 eV in PBEsol. Its other charges were started only there, and on another site its levels may differ.", "Aligned by the mean electrostatic potential, HSE06's valence-band top lies 0.01 eV below r²SCAN's, and its conduction-band bottom 0.02 eV above r²SCAN's, whose gap is 0.73 eV with the supercell's settings. Unless it is said below, a deep level stays put while those edges move, so its depth changes by that edge's shift.", "At a charge of 0, one Pd atom nearby moves 3.2 Å, into the empty site, and then has 2 N at 2.13 Å. At a charge of −1, with one unpaired electron and 40% of the atoms' spin on two Pd and two Ca, one Pd atom nearby moves 3.3 Å, into the empty site, and then has 2 N at 2.18 Å. At a charge of +1, with one unpaired electron and 79% of the atoms' spin on two Pd and two N, one Pd atom nearby moves 3.1 Å, into the empty site, and then has 2 N at 2.02 Å.", "At a charge of −2 it or the atoms near it can rearrange, but the best such structure that was found misses being stable by 0.44 eV where it comes nearest: its 3 nearest N (at first 2.42 Å away) move about 0.25 Å outwards.", "These energies put the crystal 66 meV per atom above its competing phases of other formulas, so it is taken as level with them, which narrows the chemical potentials' range or fixes them.", "At a charge of +1 the defect can capture an electron from the conduction-band bottom, which frees 0.47 eV. The atoms then move, by 7.1 amu^½ Å in mass-weighted distance, and give 0.59 eV to phonons, which is more than that, so it gives off no light. Of that relaxation, 0.07 eV is the correction for the cell's size, mostly for the ions' polarisation beyond it. The motion and its forces are only those within the cell. By the forces that set off that motion, the phonons' mean energy is 19 meV, and so the Huang–Rhys factor is 30. The two states' parabolas cross 0.01 eV up, which is the classical barrier to capture without light. Any error in HSE06's gap passes into these energies. Stiff modes rule the phonons' mean energy, so the Huang–Rhys factor is a lower bound. In our tests in GaN, this method's emission peaks were 0.15 to 0.9 eV too low.", "The spin isn't settled, since with two unpaired electrons the charge of 0 lies only about 0.03 eV higher than with none.", "N₂ is taken as no richer than at 1000 K and 1 bar, and all else is at 0 K. No growth is in equilibrium with so unstable a crystal. Its own atoms' chemical potentials are on average 0.07 eV higher than those that are used, and one element's may be many times that, which would shift the formation energies, but not the levels.", "The level (0/−1) lies so near the conduction-band bottom that the charge −1 may not be stable. Each charge's spin was chosen at a k-point that splits degenerate levels, and in PBEsol unless another came close there, so a higher one may be the true one. Only the nearest neighbours are listed, so longer bonds may be left out.", "The remaining notes are on the crystal's structure and ground state.", "At its size, the gap in r²SCAN is typically 20 to 40% too narrow, by our tests, and can be under half the real one."], "on_the_method": {"known_error": "This sort of defect wasn't checked systematically, but donors' levels deeper than 0.1 eV were 0.4 eV from measured ones on average, and anion vacancies' 0.6 eV; formation energies were 0.5 eV off for Schottky and Frenkel pairs, nearly all in halides, and a like calculation of neutral oxygen vacancies was 0.8 eV off."}}, "run_times": {"this_property": ["Our DFT code, r²SCAN single point (14 atoms, 40 k-points): 12 s on 4 vCPUs (Intel Xeon).", "Our DFT code, HSE06 single point with band energies (14 atoms, 96 k-points, bands at 3 k-points): 3.8 min on 16 vCPUs (AMD EPYC).", "Our DFT code, HSE06 single point (14 atoms, 96 k-points): 2.5 min on 16 vCPUs (Intel Xeon).", "Our DFT code, r²SCAN single point with band energies (14 atoms, 96 k-points, bands at 4 k-points): 19 s on 4 vCPUs (Intel Xeon).", "Our DFT code, r²SCAN DFPT Γ-point phonons, permittivity and Born charges with their ground state (14 atoms, 80 k-points, 270-point k-mesh for the density and further k-points of its own for the field's response): 3.0 min on 16 vCPUs (Intel Xeon).", "pydefect, finite-size charge corrections, 21 runs: 2 to 3 s each on 4 vCPUs, summing to 47 s.", "Its runs, timed or not, include those on the perfect crystal, and any on an element, but not those behind its hull of competing phases."]}}